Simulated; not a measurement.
{"formula": "BiCoO(AsO4)", "space_group": "P-1", "property": "electric field gradients and quadrupole couplings", "method": {"name": "r²SCAN+U (U = 2.3 eV on Co)", "program": "dft", "known_error": "In our tests on 74 crystals, none a known magnet or with a U, 83 quadrupole couplings lay typically 10% from the measured ones, but small ones can be far off, and in four salts with nearly degenerate d orbitals Fe's Mössbauer splittings were mostly 1.6 to 3 times too large."}, "notes": ["The gradients are for atoms at rest. Vzz is the tensor's principal value of largest size. A coupling is the size of eQVzz/h, for the isotope's tabulated quadrupole moment Q (Stone, IAEA, INDC(NDS)-0833, 2021, and for Bi arXiv:2503.19488). A site's number counts its element's sites in the structure's order. The gradients are calculated with harder PAW data than usual, which can change the gradients at elements other than Bi by about a tenth.", "Spin–orbit coupling is left out, which can move the gradients at and beside Bi. In our tests it moved some heavy elements' by next to nothing, and Bi's in Bi₂Se₃ by over half.", "The gradients are those of the magnetic state, whose order, uneven filling of the orbitals or slight distortion can give a site a gradient or an asymmetry that the structure's symmetry forbids. Where it makes a site's atoms differ, the largest is given. An NQR line leaves out the hyperfine field of that order, which would split it.", "The remaining notes are on the crystal's structure and ground state.", "In our tests on oxides, the gap in r²SCAN with a U missed measured ones by 0.5 eV on average, and was about as often too wide as too narrow.", "With spin–orbit coupling a gap in r²SCAN+U is usually too narrow, so it needn't be nearer the real one than the gap without.", "r²SCAN+U can choose the wrong magnetic order, or give one to a crystal that really has none."], "caution": "Some of these results are doubtful; see the notes after them.", "structure": {"cell": {"a": 5.268, "b": 6.842, "c": 6.867, "alpha": 110.15, "beta": 108.15, "gamma": 96.37}, "sites": [["Bi", "2i", 0.0898, 0.2612, 0.0279], ["Co", "2i", 0.3346, 0.8721, 0.7293], ["As", "2i", 0.3452, 0.3163, 0.6113], ["O", "2i", 0.0854, 0.2781, 0.3715], ["O", "2i", 0.2279, 0.1579, 0.7243], ["O", "2i", 0.2687, 1.0045, 0.0453], ["O", "2i", 0.3676, 0.7443, 0.4239], ["O", "2i", 0.4267, 0.5796, 0.7904]], "relaxed_in": "r²SCAN+U (U = 2.3 eV on Co)", "starting_structure": "a calculated one from the Materials Project"}, "values": {"sites": {"Bi": {"Vzz_1e21_V_per_m2": -77.2, "asymmetry": 0.36, "Vzz_axis": "towards a neighbouring O", "isotope": "209Bi", "quadrupole_coupling_size_MHz": 787, "highest_NQR_line_MHz": 130}, "Co": {"Vzz_1e21_V_per_m2": -8.38, "asymmetry": 0.85, "isotope": "59Co", "quadrupole_coupling_size_MHz": 85.1, "highest_NQR_line_MHz": 16.8}, "As": {"Vzz_1e21_V_per_m2": -3.1, "asymmetry": 0.54, "isotope": "75As", "quadrupole_coupling_size_MHz": 23.3, "highest_NQR_line_MHz": 12.2}, "O1": {"Vzz_1e21_V_per_m2": 12.8, "asymmetry": 0.61, "isotope": "17O", "quadrupole_coupling_size_MHz": 7.93, "highest_NQR_line_MHz": 2.23}, "O2": {"Vzz_1e21_V_per_m2": 12.5, "asymmetry": 0.56, "isotope": "17O", "quadrupole_coupling_size_MHz": 7.74, "highest_NQR_line_MHz": 2.2}, "O3": {"Vzz_1e21_V_per_m2": 4.99, "asymmetry": 0.78, "isotope": "17O", "quadrupole_coupling_size_MHz": 3.09, "highest_NQR_line_MHz": 0.848}, "O4": {"Vzz_1e21_V_per_m2": 13.0, "asymmetry": 0.41, "isotope": "17O", "quadrupole_coupling_size_MHz": 8.03, "highest_NQR_line_MHz": 2.34}, "O5": {"Vzz_1e21_V_per_m2": 11.9, "asymmetry": 0.36, "isotope": "17O", "quadrupole_coupling_size_MHz": 7.36, "highest_NQR_line_MHz": 2.15}}}, "ground_state": {"method": "r²SCAN+U", "program": "dft", "energy_above_hull_meV_per_atom": 0, "magnetic_order": "antiferromagnetic"}, "notes_on_the_results": {"notes": ["By Löwdin's projections, Bi's p orbital along the axis of Vzz holds 0.69 electrons, and the two across it 0.49 each on average. These counts move charge from anions to cations, so they compare only between sites with like neighbours, and to about 0.03 electron. They can explain a change of tens of percent in a gradient, but no smaller one.", "Where the asymmetry is near 1, Vzz's sign and axis say little.", "The remaining notes are on the crystal's structure and ground state.", "The electrons with a U may settle in several states, and this is the lowest that a search found in this cell.", "The ground state's band edges weren't searched for again with spin–orbit coupling, so its gap with that may be too wide."]}, "run_times": {"this_property": ["r²SCAN+U single point with electric field gradients (32 atoms, 105 k-points, spin-polarised, 800 eV cutoff): 8.0 min on 16 vCPUs (Intel Xeon).", "r²SCAN+U single point (32 atoms, 105 k-points, spin-polarised): 3.2 min on 16 vCPUs (Intel Xeon).", "Together these used 3.0 vCPU-hours."]}}